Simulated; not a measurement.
{"formula": "Ca(OH)2", "space_group": "P-3m1", "property": "the elastic constants, and the bulk, shear and Young's moduli", "method": {"name": "small strains, starting from the crystal as relaxed in optB88-vdW", "program": "VASP 6.6.1", "run_in": "optB88-vdW", "as_run": ["VASP strained the relaxed crystal, in optB88-vdW."], "by_quantity": ["bulk modulus: optB88-vdW, Hill's mean"], "in_general": "The cell is strained slightly along each independent direction, its atoms are relaxed, and the elastic constants are read from the stresses, in the ground state's own method and magnetic order. The moduli are Hill's means for a dense polycrystal at 0 K. They say how a perfect crystal gives at first, and nothing of when it yields or breaks. Our DFT code, VASP or ABINIT gives the forces and stresses, and our own scripts fit the constants to them. Outside our DFT code they also relax the atoms, and they correct VASP's stress for its cutoff."}, "notes": ["VASP strained the relaxed crystal, in optB88-vdW."], "values": {"bulk_modulus_in_GPa": 39, "shear_modulus_in_GPa": 23, "Young's_modulus_in_GPa": 58}, "structure": {"cell": {"a": 3.583, "c": 4.823}, "sites": [["Ca", "1a", 0, 0, 0], ["O", "2d", "1/3", "2/3", 0.2382], ["H", "2d", "1/3", "2/3", 0.4397]], "relaxed_in": "optB88-vdW", "starting_structure": "a measured one from the Crystallography Open Database"}, "notes_on_the_results": {"notes": ["Elastic constants in GPa (atoms relaxed under strains of about 1%, x along a and y in the plane of a and b): C₁₁ = 107, C₁₂ = 34.2, C₁₃ = 13.5, C₃₃ = 48.1, C₄₄ = 13.6, C₁₄ = −1.6.", "A polycrystal, by Hill's mean: bulk modulus 38.9 GPa, shear modulus 23.4 GPa, Young's modulus 58.4 GPa, Poisson's ratio 0.25."]}, "run_times": {"this_calculation": ["The learned potential PET-OMat, finite-difference Hessian to precondition DFT's relaxation, 5 runs (5 atoms): 11 to 13 s each on 4 vCPUs (AMD EPYC), summing to 61 s.", "VASP, optB88-vdW relaxation in a fixed cell for the elastic constants, 5 runs (5 atoms, 384 k-points): from 22 s (1 step) to 73 s (3 steps) on 16 vCPUs (AMD EPYC), summing to 4.6 min.", "Together these used 77 vCPU-minutes."]}}